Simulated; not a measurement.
{"formula": "AsP2O7", "space_group": "P1", "property": "spin–orbit splittings at the band edges", "method": {"name": "r²SCAN with spin–orbit coupling", "program": "dft", "known_error": "In our tests on 11 semiconductors with no atom heavier than tellurium, r²SCAN's split-off energies were typically 5% under the measured ones (in Carrier and Wei, arXiv:cond-mat/0403409), while its gaps are usually too narrow, and its spin splittings have had only one test against measurement (Sakano et al., arXiv:1205.3005)."}, "notes": ["The bands, and so the gap, were made self-consistent with spin–orbit coupling, with no atom moved.", "Coordinates of k are in the reciprocal axes of the conventional cell.", "The remaining notes are on the crystal's structure and ground state.", "The gap in r²SCAN is typically 20 to 30% too narrow, by our tests."], "values": {"r²SCAN_gap_without_the_coupling_eV": 3.17, "r²SCAN_gap_with_the_coupling_eV": 3.17, "valence_top_at": "near k = (0.04, 0.31, −0.46)", "conduction_bottom_at": "zone-boundary point k = (0, 0, 0.5)", "valence_spin_splitting_meV": 0, "conduction_spin_splitting_meV": 0, "conduction_spin_splitting_coefficient_α_eV_Å": "under 0.05"}, "structure": {"cell": {"a": 4.667, "b": 6.899, "c": 8.145, "alpha": 88.26, "beta": 89.16, "gamma": 72.87}, "sites": [["As", "1a", 0, 0, 0], ["As", "1a", 0.4807, 0.5653, 0.5154], ["P", "1a", 0.0272, 0.3782, 0.7637], ["P", "1a", 0.4215, 0.1995, 0.1957], ["P", "1a", 0.6228, 0.7565, 0.8367], ["P", "1a", 0.8432, 0.8276, 0.3274], ["O", "1a", 0.07, 0.1634, 0.8404], ["O", "1a", 0.0776, 0.8184, 0.4505], ["O", "1a", 0.1449, 0.1231, 0.1585], ["O", "1a", 0.3116, 0.4317, 0.7615], ["O", "1a", 0.331, 0.4066, 0.2543], ["O", "1a", 0.3778, 0.8229, 0.9667], ["O", "1a", 0.5118, 0.7703, 0.6611], ["O", "1a", 0.6045, 0.0475, 0.3353], ["O", "1a", 0.6259, 0.1647, 0.039], ["O", "1a", 0.6716, 0.6709, 0.3477], ["O", "1a", 0.7931, 0.5304, 0.8862], ["O", "1a", 0.8488, 0.8806, 0.8382], ["O", "1a", 0.8751, 0.3953, 0.5975], ["O", "1a", 0.9499, 0.8081, 0.1441]], "relaxed_in": "r²SCAN", "starting_structure": "a guess, made by putting other elements into another crystal's structure, and relaxing or resizing it with learned potentials"}, "ground_state": {"method": "r²SCAN", "program": "dft", "energy_above_hull_meV_per_atom": 3, "magnetic_order": "none"}, "notes_on_the_results": {"notes": ["Without the coupling, neither edge is a threefold level that lies clear of the other bands, so no split-off energy is given.", "Spins at the valence edge: the band's two branches lie within 1 meV of each other. The edge is a valley away from the k-points at which time reversal makes them meet, so it has no linear coefficient.", "Spins at the conduction edge: the band's two branches lie within 1 meV of each other. Near the zone-boundary point k = (0, 0, 0.5) they have no splitting that is linear in k, or one with a coefficient under 0.05 eV Å. The fit gives about 0.040, which is too small to be resolved here."]}, "run_times": {"this_property": ["r²SCAN+SOC single point with band energies (20 atoms, 48 k-points, with a search for the band edges over many further k-points): 72 s on 16 vCPUs (AMD EPYC)."]}}